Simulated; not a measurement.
{"formula": "ZrOTe", "space_group": "P4/nmm", "property": "point defect", "of": {"defect": "Te on O's site"}, "method": {"name": "HSE06 supercell at one k-point, with the atoms held where r²SCAN+rVV10 left them after a search in PBEsol, and corrected for its size", "program": "VASP 6.6.1, with our DFT code for the band gap and the permittivities, and pydefect 0.10.1 for the correction"}, "notes": ["Charges from +2 to −2 were calculated, in a supercell of 48 atoms whose images lie 10.3 Å apart. There, at one mean-value k-point, away from Γ, VASP relaxed 17 defect structures with PBEsol, and then, with r²SCAN+rVV10, the best at each charge that the defect held. A relaxation stops, often at its first step in the second functional, once it is predicted to gain under 4 meV more in the first or 8 meV in the second, and that gain is counted. One that runs out of steps may have up to 50 meV left. The size correction (after Kumagai and Oba) uses a static permittivity of 11 to 24 by axis.", "An electron that might trap itself beside it wasn't sought. Only the nearest neighbours are listed, so longer bonds may be left out.", "The remaining notes are on the crystal's structure and ground state.", "With spin–orbit coupling a gap in r²SCAN+rVV10 is usually too narrow, so it needn't be nearer the real one than the gap without."], "caution": "The crystal's structure or ground state is in some doubt; see the notes after the results.", "structure": {"origin_choice": 2, "cell": {"a": 3.646, "c": 8.987}, "sites": [["Zr", "2c", 0.25, 0.25, 0.1334], ["O", "2a", 0.75, 0.25, 0], ["Te", "2c", 0.25, 0.25, 0.6818]], "relaxed_in": "r²SCAN+rVV10", "starting_structure": "a calculated one from the Alexandria database"}, "values": {"host_band_gap_eV": 1.29, "stable_charges": [0], "transition_levels": []}, "ground_state": {"method": "r²SCAN+rVV10", "program": "our DFT code", "energy_above_hull_meV_per_atom": 21, "magnetic_order": "none"}, "notes_on_the_results": {"notes": ["VASP then ran HSE06 on one of the defect's structures and on the perfect cell, with the atoms held. Those are the states that were stable in r²SCAN or might become so, and the hybrid hasn't tested any other charge. The valence-band top is the perfect cell's highest level, moved by r²SCAN's step from its k-point to the true top, and the gap of 1.3 eV is HSE06's by our DFT code. These values leave out spin–orbit coupling, which narrows the ground state's gap by 0.23 eV.", "The defect is neutral at every Fermi level, with no level found in the gap. No positive state was found to be stable in the gap. No negative state was found to be stable in the gap.", "Counting from the valence-band top, the study from r²SCAN+rVV10's energies, in the same gap, has no level in the gap.", "At a charge of 0, it has 4 Zr at 2.69 Å and 5 O at 2.68 to 3.24 Å, where O had 4 Zr at 2.18 Å and 4 O at 2.58 Å, and lies 0.3 Å off the site, and one Zr atom has moved 0.9 Å away from the defect's site.", "The remaining notes are on the crystal's structure and ground state.", "At its size, the gap in r²SCAN+rVV10 is typically 20 to 40% too narrow, by our tests, and can be under half the real one."], "on_the_method": {"known_error": "This sort of defect wasn't checked systematically, but donors' levels deeper than 0.1 eV were 0.3 eV from measured ones on average, and anion vacancies' 0.5 eV."}}, "run_times": {"this_property": ["Our DFT code, r²SCAN single point, 2 runs (6 atoms): 6 s (100 k-points) and 6 s (294 k-points) on 4 vCPUs (AMD EPYC).", "Our DFT code, r²SCAN single point with band energies, 2 runs (6 atoms, 196 k-points): 7 s (bands at 17 k-points) and 11 s (bands at 123 k-points) on 4 vCPUs (AMD EPYC).", "Our DFT code, HSE06 single point with band energies (6 atoms, 128 k-points, bands at 2 k-points): 37 s on 16 vCPUs (Intel Xeon).", "Our DFT code, r²SCAN single point with band energies (6 atoms, 144 k-points, bands at 4 k-points): 7 s on 4 vCPUs (Intel Xeon).", "Our DFT code, r²SCAN DFPT Γ-point phonons, permittivity and Born charges with their ground state (6 atoms, 196 k-points, 1,176-point k-mesh for the density and further k-points of its own for the field's response): 56 s on 16 vCPUs (Intel Xeon).", "pydefect, finite-size charge corrections, 15 runs: 2 to 3 s each on 4 vCPUs, summing to 33 s.", "Its runs, timed or not, include those on the perfect crystal, and the semilocal search for the defect's structures."]}}